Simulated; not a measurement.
{"material": "amorphous Si₃N₄", "defect": "interstitial Ru", "method": "These results are calculated by density functional theory, in the hybrid HSE06 unless a key names another functional. The film is modelled by 6 periodic cells, with no surface, which were chosen from 32 for a low energy, a wide gap and few dangling bonds. First learned NEP potentials quenched them from the melt at about 20 K/ps and a chosen density, with springs against gas molecules, and the learned PET-MAD-S 1.6 annealed those. r²SCAN then aged each by keeping whichever of over 100 local disturbances lowered it, and r²SCAN+rVV10 relaxed it to zero stress. Plain r²SCAN then relaxed its atoms once more. Each site is a random hollow of a cell. The film only relaxes about the defect, and isn't melted or annealed with it, so an impurity that was there during growth may be bonded otherwise. The search can move the defect by a bond or more, and to another place at each charge. Our plane-wave PAW DFT code relaxed each charge at fixed volume and spin, first in r²SCAN (500 eV) from distorted starts and from the neighbouring charges' structures, and then in HSE06 (450 eV) from the best of those, at Γ. Spin–orbit coupling and zero-point motion are left out. Charged cells have Kumagai and Oba's correction, and vertical levels that of Gake et al., both in our own code, with the film's dielectric constants from perturbation theory in r²SCAN, at Γ in one to three of its cells.", "known_error": "In our tests, mostly on vacancies, H and main-group guests in oxides and nitrides, a site's thermodynamic level in HSE06 moved by 0.05 eV in VASP at the same structures (root mean square), by 0.2 in a cell four times as large, and by 0.2 with 60% more starts, which moved a mean of six sites by 0.1. Most hardly moved, and a few by 1 eV or more. Those starts moved HSE06's vertical levels by 0.4 eV, and formation energies in both HSE06 and r²SCAN by 0.2, apart from two sites in Si₃N₄. Where we compared them, HSE06's gaps of such cells lay from about 1.5 eV under measured ones (SiO₂ and AlN) to about 1 over (Nb₂O₅), so whether a level near an edge is in a real film's gap isn't settled.", "check_against_measurements": "We found no measured level of an identified defect in an amorphous nitride. In HSE06, eleven vertical levels in amorphous oxides were 0.9 eV from measured absorption, photoemission and detrapping energies (root mean square), which misses our bar of 0.6, though an absorption also has the attraction that these leave out. The error in a change was 1.2 eV, against 2.1 for predicting none. HSE06's thermodynamic levels in two silicate glasses failed against redox potentials in melts: under 80% of pairs were in order, and changes were worse than predicting none. A melt compensates each charge and these cells don't, and the errors follow the defect's charge, by about 1 eV for each unit.", "definitions": "A level is the Fermi level at which two relaxed charges are equal in energy, whatever barrier lies between them. A vertical level keeps the atoms of its first charge, and has no attraction between electron and hole. Each method's edges are its own highest filled and lowest empty levels of the same cell with nothing added. They can be tail states, and they and the film's own traps can lie on the miscoordinated atoms that a fast quench leaves. U is the level at which a charge gains an electron less that at which it loses one. It is given only at sites where every carrier is on or beside the defect, and the spin on the Ru changes in both steps with no bond between anions made or broken, so its mean needn't be the difference of the mean levels. A carrier counts as spread if under about half of it lies in a sphere of 15 atoms' volume. So small a cell can't hold a shallow, hydrogen-like state. A state with no unpaired electron is spin-restricted. Each method has its own state of each charge, which is the lowest that it found, except that one with a spread carrier has to be 0.7 eV lower to count, and one with a carrier trapped elsewhere 0.5 eV. Charges that weren't tried can be lower, as the film itself can trap further carriers. A bond is any contact within 0.45 Å of the covalent radii's sum that no third atom bridges at over 80°. Formation energies have the Fermi level at the method's own valence edge, and exchange atoms with hcp Ru. They leave out what the glass itself gained, where undoing the defect shows a gain. If the Ru held all the change, its formal valence would be the charge. An atom's spin or share is that in its Voronoi cell.", "charges_tried": ["+3", "+2", "+1", "0"], "charges_left_out_as_too_large_for_the_cell": ["+6", "+5", "+4"], "site": "4 of 6", "place_angstrom": [8.61, 5.59, 7.36], "the_host_cells_atoms_by_number_of_bonds_in_r2scan": {"N": {"2": 3, "3": 56, "4": 5}, "Si": {"4": 46, "5": 2}}, "structure_before_relaxing_made_from_the_r2scan_host": {"lattice_angstrom": [[10.895, -0.11, -0.23], [-0.111, 10.593, 0.037], [-0.231, 0.037, 10.568]], "positions_angstrom": {"N1": [8.18, 4.23, 0.93], "N2": [6.52, 0.1, 9.46], "N3": [7.82, 9.2, 4.79], "N4": [3.16, 2.53, 0.58], "N5": [0.16, 4.86, 8.09], "N6": [5.73, 0.32, 6.84], "N7": [5.23, 3.56, 2.25], "N8": [5.9, 0.13, 4.06], "N9": [1.57, 10.33, 7.78], "N10": [7.11, 6.58, 0.59], "N11": [5.29, 4.15, 7.15], "N12": [2.09, 9.65, 10.44], "N13": [7.27, 9.54, 2.02], "N14": [4.32, 7.58, 6.56], "N15": [3.23, 3.65, 5.17], "N16": [2.48, 4.24, 2.72], "N17": [7.47, 2.34, 8.16], "N18": [1.25, 0.19, 2.22], "N19": [9.86, 2.35, 6.88], "N20": [9.54, 6.27, 9.98], "N21": [8.59, 1.46, 0.4], "N22": [4.88, 6.47, 9.06], "N23": [1.02, 7.09, 6.51], "N24": [9.58, 3.28, 4.01], "N25": [4.81, 5.26, 4.49], "N26": [6.9, 1.74, 2.34], "N27": [1.92, 1.7, 6.45], "N28": [6.91, 8.38, 7.76], "N29": [8.71, 10.39, 7.96], "N30": [4.51, 9.2, 8.72], "N31": [4.66, 8.19, 0.63], "N32": [4.71, 6.1, 1.79], "N33": [8.92, 7.16, 2.11], "N34": [7.29, 5.13, 8.63], "N35": [2.18, 9.92, 4.8], "N36": [9.76, 3.53, 9.56], "N37": [10.87, 2.75, 1.55], "N38": [7.17, 5.26, 3.31], "N39": [8.37, 8.78, 10.25], "N40": [5.85, 2.62, 10.38], "N41": [7.79, 4.11, 5.99], "N42": [1.22, 1.8, 4.05], "N43": [1.27, 2.48, 8.97], "N44": [5.33, 8.03, 3.6], "N45": [9.33, 7.93, 6.5], "N46": [3.6, 4.05, 9.38], "N47": [-0.28, 8.82, 8.97], "N48": [2.66, 8.55, 2.48], "N49": [1.31, 4.8, 0.21], "N50": [10.42, 10.21, 5.78], "N51": [2.99, 6.85, 4.39], "N52": [9.47, 0.51, 3.03], "N53": [5.72, 2.46, 4.88], "N54": [2.82, 5.52, 7.28], "N55": [0.02, 5.5, 2.73], "N56": [2.38, 7.81, 8.79], "N57": [3.78, 1.49, 3.0], "N58": [8.13, 1.24, 5.53], "N59": [3.88, 1.31, 8.79], "N60": [9.49, 5.95, 4.81], "N61": [0.95, 4.51, 5.32], "N62": [0.29, 7.95, 4.06], "N63": [0.25, 8.2, 1.18], "N64": [6.75, 6.78, 5.57], "Si65": [7.53, 9.54, 8.91], "Si66": [2.08, 3.61, 10.06], "Si67": [6.29, 0.96, 5.51], "Si68": [5.5, 5.11, 2.94], "Si69": [5.27, 7.87, 7.98], "Si70": [10.62, 7.15, 2.35], "Si71": [8.03, 5.71, 1.96], "Si72": [4.94, 7.01, 5.02], "Si73": [5.34, 6.65, 0.23], "Si74": [1.35, 0.1, 6.06], "Si75": [7.65, 8.09, 6.18], "Si76": [7.79, 5.53, 4.99], "Si77": [4.2, 5.05, 8.19], "Si78": [5.13, 0.16, 8.33], "Si79": [10.46, 7.28, 5.35], "Si80": [6.63, 3.06, 1.33], "Si81": [-0.21, 3.17, 8.38], "Si82": [4.85, 3.74, 5.55], "Si83": [8.1, 0.59, 1.91], "Si84": [1.75, 2.88, 5.28], "Si85": [2.38, 0.58, 3.5], "Si86": [2.02, 8.28, 4.08], "Si87": [7.11, 1.65, 9.69], "Si88": [3.44, 8.7, 9.91], "Si89": [10.62, 5.05, 9.49], "Si90": [6.99, 3.97, 7.55], "Si91": [8.9, 2.9, 5.45], "Si92": [9.89, 9.35, 7.28], "Si93": [9.53, 2.9, 0.5], "Si94": [7.93, 5.56, 10.0], "Si95": [7.91, 8.21, 1.15], "Si96": [9.12, -0.08, 4.68], "Si97": [0.98, 4.37, 1.87], "Si98": [1.35, 9.15, 8.96], "Si99": [4.19, 7.75, 2.26], "Si100": [2.68, 7.22, 7.19], "Si101": [3.54, 2.98, 2.14], "Si102": [11.0, 1.32, 2.58], "Si103": [2.93, 5.1, 4.26], "Si104": [5.48, 1.63, 3.37], "Si105": [6.51, 9.3, 3.63], "Si106": [1.56, 9.36, 1.39], "Si107": [1.18, 5.39, 6.84], "Si108": [2.27, 1.35, 8.1], "Si109": [10.42, 4.69, 4.07], "Si110": [8.53, 1.32, 7.27], "Si111": [9.9, 7.98, 10.1], "Si112": [4.21, 2.55, 9.93], "Ru113": [8.61, 5.59, 7.36]}}, "gap_in_hse06_ev": 4.14, "gap_in_r2scan_ev": 3.26, "levels": [{"charges": "+3/+2", "above_valence_edge_in_hse06_ev": 0.2, "below_conduction_edge_in_hse06_ev": 3.94, "above_valence_edge_in_r2scan_ev": -0.25}, {"charges": "+2/+1", "above_valence_edge_in_hse06_ev": 1.74, "below_conduction_edge_in_hse06_ev": 2.4, "above_valence_edge_in_r2scan_ev": 1.12}, {"charges": "+1/0", "above_valence_edge_in_hse06_ev": 2.42, "below_conduction_edge_in_hse06_ev": 1.72, "above_valence_edge_in_r2scan_ev": 1.74}], "vertical_levels": [{"from_charge": "+3", "to_charge": "+2", "above_valence_edge_in_hse06_ev": 0.79, "below_conduction_edge_in_hse06_ev": 3.35}, {"from_charge": "+2", "to_charge": "+3", "above_valence_edge_in_hse06_ev": -0.44, "below_conduction_edge_in_hse06_ev": 4.58, "notes_on_hse06": ["Here it lies within the valence band."]}, {"from_charge": "+2", "to_charge": "+1", "above_valence_edge_in_hse06_ev": 2.75, "below_conduction_edge_in_hse06_ev": 1.39}, {"from_charge": "+1", "to_charge": "+2", "above_valence_edge_in_hse06_ev": 0.57, "below_conduction_edge_in_hse06_ev": 3.57}, {"from_charge": "+1", "to_charge": "0", "above_valence_edge_in_hse06_ev": 3.68, "below_conduction_edge_in_hse06_ev": 0.46}, {"from_charge": "0", "to_charge": "+1", "above_valence_edge_in_hse06_ev": 1.05, "below_conduction_edge_in_hse06_ev": 3.09}], "u_by_charge_in_hse06_ev": {"+2": 1.54, "+1": 0.68}, "states_in_hse06": [{"charge": "+3", "unpaired_electrons": 1, "carriers": "on or beside the defect", "lowest_of_the_charges_tried_at_fermi_levels": "below 0.20 eV", "formation_energy_in_r2scan_ev": 1.48, "correction_included_in_hse06_ev": 2.6, "bonds_of_the_added_Ru": "N at 1.95, N at 2.08, N at 2.16, N at 2.17, N at 2.36 Å", "atoms_with_most_spin": [{"atom": "Ru113", "spin": 0.74}, {"atom": "N34", "spin": 0.17, "from_the_added_atom_angstrom": 1.9, "bonds": "Si at 1.64, Si at 1.70, Ru at 1.95 Å"}], "other_minima": [{"uncorrected_energy_over_this_in_hse06_ev": 0.13, "unpaired_electrons": 1}, {"uncorrected_energy_over_this_in_hse06_ev": 0.6, "unpaired_electrons": 3}], "unpaired_electrons_tried_in_either_method": [1, 3, 5], "starts": {"HSE06": 3, "r²SCAN": 25}, "largest_force_ev_per_angstrom": 0.014, "relaxed_positions_of_atoms_that_moved_over_0.15_angstrom": {"N6": [5.98, 0.19, 6.89], "N20": [9.45, 6.31, 9.77], "N28": [7.03, 8.25, 7.82], "N64": [7.09, 6.67, 5.93], "Si72": [4.54, 7.05, 4.93], "Si75": [7.69, 8.23, 6.06], "Si94": [7.9, 5.49, 10.13], "Ru113": [8.26, 6.58, 7.75]}}, {"charge": "+2", "unpaired_electrons": 0, "carriers": "on or beside the defect", "lowest_of_the_charges_tried_at_fermi_levels": "above 0.20 eV and below 1.74 eV", "formation_energy_in_r2scan_ev": 1.23, "correction_included_in_hse06_ev": 1.33, "bonds_of_the_added_Ru": "N at 2.07, N at 2.12, N at 2.17, N at 2.23, N at 2.37 Å", "other_minima": [{"uncorrected_energy_over_this_in_hse06_ev": 0.26, "unpaired_electrons": 0}, {"uncorrected_energy_over_this_in_hse06_ev": 0.34, "unpaired_electrons": 2}, {"uncorrected_energy_over_this_in_hse06_ev": 0.58, "unpaired_electrons": 4}], "unpaired_electrons_tried_in_either_method": [0, 2, 4], "starts": {"HSE06": 4, "r²SCAN": 21}, "largest_force_ev_per_angstrom": 0.02, "relaxed_positions_of_atoms_that_moved_over_0.15_angstrom": {"N6": [5.91, 0.21, 6.88], "N20": [9.45, 6.3, 9.77], "N64": [7.03, 6.68, 5.88], "Si72": [4.58, 7.04, 4.95], "Si75": [7.69, 8.21, 6.09], "Ru113": [8.25, 6.57, 7.74]}}, {"charge": "+1", "unpaired_electrons": 1, "carriers": "on or beside the defect", "lowest_of_the_charges_tried_at_fermi_levels": "above 1.74 eV and below 2.42 eV", "formation_energy_in_r2scan_ev": 2.35, "correction_included_in_hse06_ev": 0.51, "bonds_of_the_added_Ru": "N at 2.09, N at 2.17, N at 2.22, N at 2.50 Å", "atoms_with_most_spin": [{"atom": "Ru113", "spin": 0.86}], "other_minima": [{"uncorrected_energy_over_this_in_hse06_ev": 0.07, "unpaired_electrons": 1}, {"uncorrected_energy_over_this_in_hse06_ev": 0.21, "unpaired_electrons": 3}, {"uncorrected_energy_over_this_in_hse06_ev": 0.89, "unpaired_electrons": 5, "carriers": "some trapped elsewhere in the film"}], "unpaired_electrons_tried_in_either_method": [1, 3, 5], "starts": {"HSE06": 4, "r²SCAN": 22}, "largest_force_ev_per_angstrom": 0.028, "relaxed_positions_of_atoms_that_moved_over_0.15_angstrom": {"N34": [7.27, 4.99, 8.73], "Ru113": [8.29, 6.55, 7.78]}}, {"charge": "0", "unpaired_electrons": 0, "carriers": "on or beside the defect", "lowest_of_the_charges_tried_at_fermi_levels": "above 2.42 eV", "formation_energy_in_r2scan_ev": 4.09, "bonds_of_the_added_Ru": "N at 2.08, N at 2.09, Si at 2.12, N at 2.25, N at 2.47 Å", "other_minima": [{"uncorrected_energy_over_this_in_hse06_ev": 0.05, "unpaired_electrons": 0}, {"uncorrected_energy_over_this_in_hse06_ev": 0.16, "unpaired_electrons": 2}, {"uncorrected_energy_over_this_in_hse06_ev": 0.18, "unpaired_electrons": 4, "carriers": "some trapped elsewhere in the film"}], "unpaired_electrons_tried_in_either_method": [0, 2, 4], "starts": {"HSE06": 4, "r²SCAN": 20}, "largest_force_ev_per_angstrom": 0.017, "relaxed_positions_of_atoms_that_moved_over_0.15_angstrom": {"N1": [8.18, 4.03, 1.16], "N3": [7.84, 9.29, 4.67], "N20": [9.66, 6.26, 10.19], "N34": [7.3, 4.97, 8.79], "N64": [6.73, 6.86, 5.44], "Si75": [7.59, 8.25, 5.99], "Si94": [7.99, 6.16, 9.69], "Ru113": [7.88, 6.58, 7.61]}}]}